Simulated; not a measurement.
{"formula": "Ti9Ga2Al", "space_group": "P4/mmm", "property": "Bader charges", "method": {"name": "r²SCAN, with Bader's analysis of the density", "program": "our DFT code", "known_error": "In our tests on over 100 crystals, our DFT code's and VASP's mean charges of an element differed by 0.01 e in the median, and by about 0.3 e at most, in perchlorates, where our DFT code's match a calculation with all the electrons."}, "notes": ["Sites are numbered by element in the order of the structure's list, and are given only where an element's atoms differ by 0.05 e or more.", "A Bader charge is not an oxidation state: in a salt it's usually smaller, and in an alloy it also counts how the atoms share the space.", "Our own script averages the atoms' charges, and gives any maximum of the density on a bond between two like atoms of a non-metal or metalloid to those atoms.", "Electrons between the atoms, as in an electride, count as an atom's unless the density has a maximum there."], "caution": "The crystal's structure or ground state is in some doubt; see the notes after the results.", "values": {"mean_charges_e": {"Ti": 0.53, "Ga": -1.69, "Al": -1.36}, "charges_of_unlike_sites_e": {"Ti1": 0.51, "Ti2": 0.56, "Ti3": 0.55, "Ti4": 0.5}, "mean_basin_volumes_Å3": {"Ti": 14.2, "Ga": 23.0, "Al": 22.2}}, "structure": {"cell": {"a": 4.036, "c": 12.014}, "sites": [["Ti", "1a", 0, 0, 0], ["Ti", "2e", 0, 0.5, 0.5], ["Ti", "2g", 0, 0, 0.3352], ["Ti", "4i", 0, 0.5, 0.1681], ["Ga", "2h", 0.5, 0.5, 0.3341], ["Al", "1c", 0.5, 0.5, 0]], "relaxed_in": "r²SCAN", "starting_structure": "a calculated one from the Alexandria database"}, "ground_state": {"method": "r²SCAN", "program": "our DFT code", "energy_above_hull_meV_per_atom": 17, "magnetic_order": "antiferromagnetic"}, "notes_on_the_results": {"notes": ["The remaining notes are on the crystal's structure and ground state.", "DFT often gives a metal weak moments that the real one lacks, so this one's may not be real."]}, "run_times": {"this_property": ["Our DFT code, r²SCAN single point with Bader charges (24 atoms, 242 k-points, spin-polarised): 75 s on 16 vCPUs (AMD EPYC)."]}}